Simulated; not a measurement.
{"formula": "La2RhCuGe4", "space_group": "Amm2", "property": "relaxed structure and formation energy", "method": {"name": "r²SCAN", "program": "dft", "known_error": "On alloys and other crystals with few anions or none in our tests, it missed measured formation enthalpies by 0.05 eV per atom and volumes by 1.5% on average. Its competing phases and elements may have used any of our builds. Put on one zero, their energies agreed within 0.13 meV per atom in nine of ten, but about one magnetic run in fifty ended in another state."}, "notes": ["A learned potential took the relaxation's first steps, and DFT finished it. No distortion of lower symmetry was looked for, except any that an order of spins or orbitals brings, so the crystal may be unstable against one.", "The hull is built from a list of measured and predicted phases of these elements, in the same method. Most of those were relaxed by a learned potential and then loosely by DFT, which in a few left the potential's cell as it was.", "In our tests the cohesive energies of 22 transition metals missed by 0.4 eV per atom on average, and a compound carries its elements' errors in proportion.", "The states at the Fermi level are averaged over about 0.1 eV.", "A label such as La1 counts that element's sites, in the structure's order.", "The formation energy is relative to double hcp La, fcc Rh, fcc Cu and diamond Ge.", "Our list of phases has no other structure of this formula, so none was compared."], "structure": {"cell": {"a": 4.333, "b": 4.387, "c": 17.193}, "sites": [["La", "2a", 0, 0, 0], ["La", "2b", 0.5, 0, 0.2178], ["Rh", "2a", 0, 0, 0.7944], ["Cu", "2b", 0.5, 0, 0.4357], ["Ge", "2a", 0, 0, 0.3627], ["Ge", "2a", 0, 0, 0.6529], ["Ge", "2b", 0.5, 0, 0.5739], ["Ge", "2b", 0.5, 0, 0.8629]], "relaxed_in": "r²SCAN", "before_relaxation": {"source": "a calculated one from the Open Quantum Materials Database", "space_group": "Amm2", "cell": {"a": 4.361, "b": 4.381, "c": 17.242}, "sites": [["La", "2a", 0, 0, 0], ["La", "2b", 0.5, 0, 0.2169], ["Rh", "2a", 0, 0, 0.7931], ["Cu", "2b", 0.5, 0, 0.4354], ["Ge", "2a", 0, 0, 0.362], ["Ge", "2a", 0, 0, 0.6515], ["Ge", "2b", 0.5, 0, 0.5734], ["Ge", "2b", 0.5, 0, 0.8625]]}}, "values": {"formation_energy_eV_per_atom": -0.813, "energy_above_hull_meV_per_atom": 0, "cohesive_energy_eV_per_atom": 4.9, "band_gap_eV": 0.0, "states_at_fermi_level_per_eV_per_atom": 0.37, "unenhanced_sommerfeld_coefficient_mJ_per_K2_per_mol_of_atoms": 0.86, "density_g_per_cm3": 7.47, "volume_Å3_per_atom": 20.42, "magnetic_order": "none", "dimensions_of_bonding": 3, "is_polar": true, "nearest_neighbours_Å": {"Cu–Ge": 2.38, "Rh–Ge": 2.43, "La–Ge": 3.2}, "neighbours": {"La1": "10 Ge at 3.20 to 3.42 Å, 4 Cu at 3.28 Å and 1 Rh at 3.54 Å", "La2": "10 Ge at 3.28 to 3.32 Å and 4 Rh at 3.35 Å", "Rh": "5 Ge (1 at 2.43, 2 at 2.47 and 2 at 2.49 Å) and 5 La (4 at 3.35 and 1 at 3.54 Å)", "Cu": "5 Ge (1 at 2.38, 2 at 2.50 and 2 at 2.53 Å) and 4 La at 3.28 Å", "Ge1 and Ge4": "2 Rh at 2.47 to 2.49 Å, 2 Cu at 2.50 to 2.53 Å, 4 Ge at 3.08 Å and 4 La at 3.20 to 3.32 Å", "Ge2": "1 Rh at 2.43 Å, 2 Ge at 2.56 Å and 6 La (4 at 3.28 and 2 at 3.42 Å)", "Ge3": "1 Cu at 2.38 Å, 2 Ge at 2.56 Å and 6 La (2 at 3.31 and 4 at 3.33 Å)"}, "shortest_distances_of_other_pairs_Å": {"Rh–Cu": 3.93}, "lowest_mixture_of_other_formulas": [{"formula": "LaRhGe2", "space_group": "Cmcm", "share_of_atoms": 0.333, "formation_energy_eV_per_atom": -0.931, "structure_is_from": "the Materials Project"}, {"formula": "La2CuGe3", "space_group": "Fmmm", "share_of_atoms": 0.25, "formation_energy_eV_per_atom": -0.825, "structure_is_from": "Alexandria"}, {"formula": "LaCu2Ge2", "space_group": "I4/mmm", "share_of_atoms": 0.208, "formation_energy_eV_per_atom": -0.601, "structure_is_from": "the Materials Project"}, {"formula": "LaRhGe3", "space_group": "I4mm", "share_of_atoms": 0.208, "formation_energy_eV_per_atom": -0.799, "structure_is_from": "the Materials Project"}], "energy_above_that_mixture_meV_per_atom": -5}, "notes_on_the_results": {"notes": ["The relaxed crystal is itself among the listed phases, one from OQMD.", "No lower state came from starting with parallel spins."]}, "run_times": {"relaxation_and_ground_state": ["The learned potential PET-MAD, first guess at the structure, which DFT may not use (8 atoms): 14 s on 4 vCPUs (AMD EPYC).", "r²SCAN single point, 5 runs (8 atoms): from 15 s (196 k-points, light settings) to 42 s (512 k-points) on 4 vCPUs, summing to 2.5 min.", "r²SCAN relaxation (8 atoms, 280 k-points, 5 steps): 18 s on 16 vCPUs (AMD EPYC).", "r²SCAN single point with band energies (8 atoms, 270 k-points, bands at 238 k-points): 15 s on 16 vCPUs (AMD EPYC).", "Together these used 20 vCPU-minutes."]}}